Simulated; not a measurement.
{"formula": "InTe", "space_group": "Fm-3m", "property": "the optical frequencies, with the atoms that move in each", "method": {"name": "lattice dynamics at Γ, starting from the crystal as relaxed in revPBE", "program": "our DFT code", "run_in": "revPBE", "as_run": ["Our DFT code calculated the vibrations at Γ by perturbation theory in revPBE, for the relaxed crystal."], "in_general": "The harmonic frequencies at the zone centre of the primitive cell are calculated in the ground state's own method and magnetic order, for a metal or an insulator. They leave out the longitudinal shift, anharmonicity and the rest of the zone, so they can't show that a crystal is stable. Against 15 or more crystals' measurements, r²SCAN's and HSE06's highest frequency was typically 2 or 3% off, more if soft. Our DFT code gives the force constants, or VASP the forces on displaced atoms, from which our own scripts take them. The scripts impose the crystal's symmetry and the acoustic sum rule, and find the modes."}, "notes": ["Our DFT code calculated the vibrations at Γ by perturbation theory in revPBE, for the relaxed crystal."], "structure": {"cell": {"a": 6.349}, "sites": [["In", "4a", 0, 0, 0], ["Te", "4b", 0.5, 0.5, 0.5]], "relaxed_in": "revPBE", "starting_structure": "a measured one from the Crystallography Open Database"}, "values": {"lowest_optical_vibration_at_Γ_in_cm⁻¹": 71, "highest_vibration_at_Γ_without_the_longitudinal_shift_in_cm⁻¹": 71}, "notes_on_the_results": {"notes": ["Optical vibrations at Γ in cm⁻¹: 71 (×3). Its kinetic energy is 53% In and 47% Te.", "Each element's frequency in cm⁻¹, if one of its atoms moved in every primitive cell, all in step, with the other atoms held, as a root mean square over sites and directions: In 51 and Te 49. The root mean square of all the frequencies at Γ, with the three acoustic ones as zero, is 50 cm⁻¹."]}, "run_times": {"this_calculation": ["Our DFT code, revPBE DFPT Γ-point phonons with their ground state (2 atoms, 15×15×15 k-mesh): 21 s on 4 vCPUs (AMD EPYC)."]}}